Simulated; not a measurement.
{"series": "Al(iPr-amd)(CH3)* → Al(CH3)* + iPr-amd* (iPr-amd is N,N'-diisopropylacetamidinate, C8H17N2), on the clean faces of conductors", "what_changes": "the face", "about": "These values are gathered from the members' own records, and the series may have further members that aren't given here. A pair of members is compared in the methods that have both. The methods disagree on it if two put it in opposite orders, each by more than any stated margin, and it's otherwise too close to tell if one is within that margin. Signs are counted likewise. A percentage is null where the mean size is within the margin. Agreement between methods doesn't show that they're right.", "quantities": [{"quantity": "the reaction's energy, in eV", "methods_and_checks": ["Plane-wave PAW DFT. rev-vdW-DF2 made the structures and vibrations, from starts that learned potentials proposed, and r²SCAN+rVV10, optB88-vdW and RPBE are single points on those structures. optB88-vdW is close kin to rev-vdW-DF2, so their agreement shows little, and RPBE has no dispersion, so it binds large fragments too weakly. A star marks what is adsorbed. Each fragment is alone in its cell on a clean face, where a film that grows is crowded and rough. Energies are electronic, with no zero-point energy unless they say so. Against 9 binding energies of H, O and small molecules on Ru, Rh and Ir, derived from measurements, the mean absolute error was 0.33 eV (29% of the mean size) in rev-vdW-DF2, 0.49 (43%) in r²SCAN+rVV10, 0.33 (29%) in optB88-vdW and 0.29 (25%) in RPBE. In rev-vdW-DF2, all of them were too strong. RPBE's error is mostly that of NH₃ and two alkanes, which it binds too weakly or not at all. In rev-vdW-DF2, 7 differences between them of over 0.2 eV (0.61 on average) were 25% off, and 100% had the right sign. So rev-vdW-DF2 missed our pass mark (0.2 eV and 25%, with differences under 50% off and 85% right in sign). Trends between faces are barely tested. No measured case had a halogen, a precursor or a large ligand, or was on Mo or a compound. In all 26 whole reactions that were checked against tabulated enthalpies (of metal halides, carbonyls and RuO₄), all four methods put the way from the gaseous precursor to the film too far uphill, by a mean 1.6 to 1.9 eV a molecule (47% to 57% of the mean size). Their spread doesn't show this error, and how it's shared among the steps is unknown."], "members": [{"member": "Co(0001)", "rev-vdW-DF2": 0.19, "r²SCAN+rVV10": 0.1, "optB88-vdW": 0.31, "RPBE": 0.46}, {"member": "CoAl(110)", "rev-vdW-DF2": -0.13, "r²SCAN+rVV10": -0.29, "optB88-vdW": 0.06, "RPBE": 0.44}, {"member": "Cu(111)", "rev-vdW-DF2": 1.07, "r²SCAN+rVV10": 0.95, "optB88-vdW": 1.17, "RPBE": 1.34}, {"member": "NiAl(100)", "rev-vdW-DF2": -0.45, "r²SCAN+rVV10": -0.42, "optB88-vdW": -0.4, "RPBE": -1.18}, {"member": "NiAl(110)", "rev-vdW-DF2": 0.42, "r²SCAN+rVV10": 0.4, "optB88-vdW": 0.47, "RPBE": 0.49}, {"member": "Ni₂Al₃(10-11)", "rev-vdW-DF2": -0.06, "r²SCAN+rVV10": -0.08, "optB88-vdW": -0.02, "RPBE": -0.73}, {"member": "η₂-CuAl(001)", "rev-vdW-DF2": 0.35, "r²SCAN+rVV10": 0.54, "optB88-vdW": 0.36, "RPBE": -0.32}, {"member": "θ-CuAl₂(001)", "rev-vdW-DF2": 0.04, "r²SCAN+rVV10": 0.21, "optB88-vdW": 0.05, "RPBE": -0.69}, {"member": "θ-CuAl₂(101)", "rev-vdW-DF2": 0.39, "r²SCAN+rVV10": 0.43, "optB88-vdW": 0.49, "RPBE": 0.31}], "agreement": {"margin": 0.05, "all methods but RPBE": {"on_each_member's_sign": {"agree": 6, "disagree": 1, "too_close_to_tell": 2}, "on_each_pair's_order": {"agree": 29, "disagree": 4, "too_close_to_tell": 3}}, "all methods": {"on_each_member's_sign": {"agree": 5, "disagree": 3, "too_close_to_tell": 1}, "on_each_pair's_order": {"agree": 22, "disagree": 9, "too_close_to_tell": 5}}, "r²SCAN+rVV10 against rev-vdW-DF2": {"on_each_member's_sign": {"agree": 8, "disagree": 0, "too_close_to_tell": 1}, "on_each_pair's_order": {"agree": 32, "disagree": 2, "too_close_to_tell": 2}, "mean_difference": 0.00222, "mean_absolute_difference_as_percent_of_the_mean_size": 27.1, "mean_absolute_difference_in_changes_between_members_as_percent_of_their_mean_size": 28.9}, "optB88-vdW against rev-vdW-DF2": {"on_each_member's_sign": {"agree": 6, "disagree": 1, "too_close_to_tell": 2}, "on_each_pair's_order": {"agree": 31, "disagree": 1, "too_close_to_tell": 4}, "mean_difference": 0.0744, "mean_absolute_difference_as_percent_of_the_mean_size": 21.6, "mean_absolute_difference_in_changes_between_members_as_percent_of_their_mean_size": 13.6}, "RPBE against rev-vdW-DF2": {"on_each_member's_sign": {"agree": 6, "disagree": 2, "too_close_to_tell": 1}, "on_each_pair's_order": {"agree": 24, "disagree": 6, "too_close_to_tell": 6}, "mean_difference": -0.189, "mean_absolute_difference_as_percent_of_the_mean_size": 131.0, "mean_absolute_difference_in_changes_between_members_as_percent_of_their_mean_size": 121.0}}}, {"quantity": "the barrier, as the rise from the reactants to the highest of them, the top and the products, in eV", "methods_and_checks": ["Plane-wave PAW DFT. rev-vdW-DF2 made the structures and vibrations, from starts that learned potentials proposed, and r²SCAN+rVV10, optB88-vdW and RPBE are single points on those structures. optB88-vdW is close kin to rev-vdW-DF2, so their agreement shows little, and RPBE has no dispersion, so it binds large fragments too weakly. A star marks what is adsorbed. Each fragment is alone in its cell on a clean face, where a film that grows is crowded and rough. Energies are electronic, with no zero-point energy unless they say so. Against 15 barriers of small molecules on Ru, Rh, Ir and NiAl, derived from measurements (three are those of functionals that match molecular beams, one of them RPBE), the mean absolute error was 0.41 eV (46% of the mean size) in rev-vdW-DF2, 0.50 (55%) in r²SCAN+rVV10, 0.35 (39%) in optB88-vdW and 0.16 (18%) in RPBE. On average rev-vdW-DF2 put the 7 from the gas 0.56 eV (77%) too low, the 5 splittings on the surface 0.29 eV (31%) too low and the 3 recombinations 0.28 eV (22%) too high. In rev-vdW-DF2, 29 differences between them of over 0.2 eV (0.87 on average) were 58% off, and 86% had the right sign. So rev-vdW-DF2 missed our pass mark (0.2 eV and 25%, with differences under 50% off and 85% right in sign). RPBE met it. Trends between faces are barely tested. No measured case had a halogen, a precursor or a large ligand, or was on Mo or a silicide. In all 26 whole reactions that were checked against tabulated enthalpies (of metal halides, carbonyls and RuO₄), all four methods put the way from the gaseous precursor to the film too far uphill, by a mean 1.6 to 1.9 eV a molecule (47% to 57% of the mean size). Their spread doesn't show this error, and how it's shared among the steps is unknown."], "members": [{"member": "Co(0001)", "rev-vdW-DF2": 0.5, "r²SCAN+rVV10": 0.63, "optB88-vdW": 0.57, "RPBE": 0.94}, {"member": "CoAl(110)", "rev-vdW-DF2": 0.45, "r²SCAN+rVV10": 0.31, "optB88-vdW": 0.62, "RPBE": 1.15}, {"member": "Cu(111)", "note": "On a rigid slab the saddle has no imaginary mode, so its lowest one is left out of the rates.", "rev-vdW-DF2": 1.27, "r²SCAN+rVV10": 1.17, "optB88-vdW": 1.34, "RPBE": 1.8}, {"member": "NiAl(100)", "rev-vdW-DF2": 0.94, "r²SCAN+rVV10": 1.09, "optB88-vdW": 0.98, "RPBE": 0.86}, {"member": "NiAl(110)", "rev-vdW-DF2": 0.83, "r²SCAN+rVV10": 0.86, "optB88-vdW": 0.85, "RPBE": 1.07}, {"member": "Ni₂Al₃(10-11)", "r²SCAN+rVV10": 1.48, "RPBE": 1.38}, {"member": "η₂-CuAl(001)", "r²SCAN+rVV10": 1.54, "optB88-vdW": 1.4, "RPBE": 1.07}, {"member": "θ-CuAl₂(001)", "note": "On a rigid slab the saddle has no imaginary mode, so its lowest one is left out of the rates.", "r²SCAN+rVV10": 1.21, "optB88-vdW": 0.92, "RPBE": 0.82}, {"member": "θ-CuAl₂(101)", "note": "The top moves an atom of the slab by 0.8 Å, so it doesn't simply lie on the face as that was cut.", "r²SCAN+rVV10": 1.5, "optB88-vdW": 1.26, "RPBE": 1.46}]}]}